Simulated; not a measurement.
{"formula": "Li2Ag3NpS6", "space_group": "C2/m", "property": "relaxed structure and formation energy", "method": {"name": "r²SCAN", "program": "dft", "known_error": "On compounds of Pa to Cm in our tests, with or without rVV10, it missed over 50 measured formation enthalpies by 0.07 to 0.08 eV per atom and 147 volumes by 2.2% on average."}, "notes": ["A learned potential took the relaxation's first steps, and DFT finished it. No distortion of lower symmetry was looked for, except any that an order of spins or orbitals brings, so the crystal may be unstable against one.", "The values with spin–orbit coupling rest on a further run, with no atom moved and the spins started along c. All the others leave it out. With Pa to Cm we haven't tested the coupling's effect on the formation energy against measurement, and it can differ much between functionals and between programs.", "The hull is built from a list of measured and predicted phases of these elements, in the same method. Most of those were relaxed by a learned potential and then loosely by DFT, which in a few left the potential's cell as it was.", "In our tests the cohesive energies of 22 transition metals missed by 0.4 eV per atom on average, and a compound carries its elements' errors in proportion.", "In our tests the cohesive energies of Th to Cm missed by up to 1 eV per atom.", "The states at the Fermi level are averaged over about 0.1 eV.", "A label such as Ag1 counts that element's sites, in the structure's order.", "The formation energy is relative to bcc Li, fcc Ag, α-Np and orthorhombic S₈.", "Our list of phases has no other structure of this formula, so none was compared.", "A partly filled 5f shell has several states in r²SCAN, and a calculation can end in one that is up to 0.1 eV per atom above the lowest, with another gap and another ranking of the magnetic orders.", "The moments on neptunium are the spins alone, without the orbital moment, which opposes the spin and is usually as large or larger. The real moments on neptunium, and their order, may be quite different, or they may vanish.", "Neptunium has no stable isotope, so this crystal is radioactive.", "r²SCAN puts the filled 5f levels of neptunium too high and the empty ones too low, which can close a gap.", "r²SCAN can give a metal moments that are too large, or that the real one lacks, and can choose the wrong order."], "structure": {"cell": {"a": 6.634, "b": 11.519, "c": 6.336, "beta": 110.64}, "sites": [["Li", "4g", 0, 0.1703, 0], ["Ag", "2c", 0, 0, 0.5], ["Ag", "4h", 0, 0.3476, 0.5], ["Np", "2b", 0, 0.5, 0], ["S", "4i", 0.2381, 0, 0.2126], ["S", "8j", 0.2386, 0.3381, 0.2526]], "relaxed_in": "r²SCAN", "before_relaxation": {"source": "a calculated one from the Alexandria database", "space_group": "C2/m", "cell": {"a": 6.69, "b": 11.606, "c": 6.325, "beta": 111.17}, "sites": [["Li", "4g", 0, 0.1722, 0], ["Ag", "2c", 0, 0, 0.5], ["Ag", "4h", 0, 0.3502, 0.5], ["Np", "2b", 0, 0.5, 0], ["S", "4i", 0.2351, 0, 0.2061], ["S", "8j", 0.2357, 0.3389, 0.2524]]}}, "values": {"formation_energy_eV_per_atom": -0.823, "energy_above_hull_meV_per_atom": 90, "cohesive_energy_eV_per_atom": 3.64, "band_gap_eV": 0.0, "states_at_fermi_level_per_eV_per_atom": 0.36, "unenhanced_sommerfeld_coefficient_mJ_per_K2_per_mol_of_atoms": 0.85, "density_g_per_cm3": 5.62, "volume_Å3_per_atom": 18.88, "magnetic_order": "antiferromagnetic", "kind_of_order_is_decided_in_this_method": true, "net_moment_μB_per_formula_unit": 0.0, "formation_energy_with_spin_orbit_eV_per_atom": -0.832, "band_gap_with_spin_orbit_eV": 0.0, "states_at_fermi_level_with_spin_orbit_per_eV_per_atom": 0.39, "dimensions_of_bonding": 3, "is_polar": false, "nearest_neighbours_Å": {"Np–S": 2.55, "Li–S": 2.58, "Ag–S": 2.59}, "neighbours": {"Li": "6 S (2 at 2.58, 2 at 2.65 and 2 at 2.74 Å) [LiS₆ octahedron, angles 81 to 97°]", "Ag1": "6 S (4 at 2.65 and 2 at 2.80 Å) [AgS₆ octahedron]", "Ag2": "6 S (2 at 2.59, 2 at 2.68 and 2 at 2.85 Å) [AgS₆ octahedron, angles 83 to 98°]", "Np": "6 S (2 at 2.55 and 4 at 2.60 Å) [NpS₆ octahedron, angles 87 to 93°]", "S1": "1 Np at 2.55 Å, 2 Li at 2.58 Å and 3 Ag (2 at 2.68 and 1 at 2.80 Å)", "S2": "3 Ag (1 at 2.59, 1 at 2.65 and 1 at 2.85 Å), 1 Np at 2.60 Å and 2 Li at 2.65 and 2.74 Å"}, "shortest_distances_of_other_pairs_Å": {"Ag–Ag": 3.51, "Ag–Np": 3.62, "Li–Ag": 3.7, "Li–Li": 3.79, "Li–Np": 3.8}, "lowest_mixture_of_other_formulas": [{"formula": "LiAgS", "space_group": "Fddd", "share_of_atoms": 0.5, "formation_energy_eV_per_atom": -0.824, "structure_is_by_analogy": true}, {"formula": "NpS3", "space_group": "P2_1/m", "share_of_atoms": 0.333, "formation_energy_eV_per_atom": -1.451, "structure_is_by_analogy": true}, {"formula": "AgS2", "space_group": "Pa-3", "share_of_atoms": 0.083, "formation_energy_eV_per_atom": -0.08, "structure_is_by_analogy": true}, {"formula": "Ag2S", "space_group": "Cmcm", "share_of_atoms": 0.083, "formation_energy_eV_per_atom": -0.125, "structure_is_from": "the Materials Project"}], "energy_above_that_mixture_meV_per_atom": 90}, "notes_on_the_results": {"notes": ["Through its 6 S, Li shares edges with 3 Li, 6 Ag and 3 Np, and corners with 6 Ag. Through its 6 S, each Ag shares edges with 4 Li, 6 Ag and 2 Np, and corners with 4 Li and 2 Np. Through its 6 S, Np shares edges with 6 Li and 6 Ag, and corners with 6 Ag."]}, "run_times": {"relaxation_and_ground_state": ["The learned potential PET-OMat, first guess at the structure, which DFT may not use (12 atoms): 7 s on 4 vCPUs (Intel Xeon).", "r²SCAN single point, 2 runs (12 atoms): 16 s (6×6×6 k-mesh, light settings) and 34 s (36 k-points, spin-polarised) on 4 vCPUs.", "r²SCAN single point, 15 runs (spin-polarised): from 28 s (12 atoms, 216 k-points, light settings) to 8.4 min (24 atoms, 108 k-points, light settings) on 16 vCPUs, summing to 43 min.", "r²SCAN relaxation (12 atoms, 192 k-points, spin-polarised, 8 steps): 96 s on 16 vCPUs (AMD EPYC).", "r²SCAN single point with band energies (24 atoms, 224 k-points, bands at 183 k-points, spin-polarised): 1.9 min on 16 vCPUs (AMD EPYC).", "r²SCAN single point with density of states (24 atoms, 48 k-points, 384-point k-mesh for the density of states, spin-polarised): 49 s on 16 vCPUs (Intel Xeon).", "r²SCAN+SOC single point with density of states, 2 runs (24 atoms, 48 k-points, 384-point k-mesh for the density of states): 19 to 36 min each on 16 vCPUs (Intel Xeon).", "Together these used 28 vCPU-hours."]}}